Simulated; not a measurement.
{"formula": "Nb2VFe", "space_group": "P4/mmm", "property": "optical response and colour of a metal", "method": {"name": "r²SCAN", "program": "dft", "known_error": "In our tests on 21 metals, its reflectance near 633 nm missed the measured one by 4 percentage points in the median, but by 19 to 28 in copper, TiN and AuAl₂, and in an earlier test by 38 in VN."}, "notes": ["The spectrum is that of independent particles, without local fields or spin–orbit coupling. The free electrons' damping isn't calculated, but taken as 0.1 eV. The transitions between bands are smeared by 0.1 eV, and their lifetimes, which would smooth peaks and dips, are left out.", "A reflectance is a flat surface's at normal incidence, and the colour is that of its mirror reflection in daylight. They and ε are means over polarisations. The film is free-standing and has that mean ε, and the sunlight is AM1.5G. The sphere is far smaller than the wavelength, and a value for a range is a mean over photon energy.", "These are the figures of the magnetic order that is given, and can change much with that order. The plasma energy and colour can be far off if the moments are false.", "The lowest plasmon is taken as the first energy at which ε₁ rises through zero with an ε₂ under 2, or under 5 if that zero is sharp. The strongest peak of energy loss can lie far higher. Over 8 eV ε₁ often grazes zero, so the plasmon can be many eV wide, and another zero could have counted. Its energy hasn't been tested against measurement.", "The remaining notes are on the crystal's structure and ground state.", "r²SCAN puts the magnetic metals Cr, Fe and Co too low in energy beside many of their compounds, so one that has been made can seem unstable, most of all where that element is among its competing phases.", "r²SCAN can give a metal moments that are too large, or that the real one lacks, and can choose the wrong order."], "values": {"unscreened_plasma_energy_of_free_electrons_eV": 5.17, "polarisation_of_plasmon_and_onset": "none, as they are those of the mean ε", "lowest_plasmon_eV": 10.97, "interband_onset_eV": null, "reflectance_percent": {"450 nm": 57, "550 nm": 63, "633 nm": 63, "650 nm": 63}, "permittivity_at_633_nm": {"ε1": -4.7, "ε2": 31}, "interband_ε2": {"0.5 eV": 122, "0.75 eV": 77, "1 eV": 46, "1.25 eV": 41, "1.5 eV": 35, "2 eV": 30, "3 eV": 21, "5 eV": 15}, "plasmonic_quality_−ε1/ε2_at_633_nm": 0.15, "colour_CIELAB": {"L*": 83, "a*": -1, "b*": 4, "C*": 5}, "sunlight_absorbed_by_an_opaque_piece_percent": 33, "daylight_through_a_10_nm_film_percent": 15, "width_of_hyperbolic_range_eV": 0.0, "absorption_of_a_small_sphere_in_water_um2_per_um3": {"400 to 700 nm": 11, "700 to 1350 nm": 3.6}, "mean_interband_ε2_from_800_to_2500_nm": 59}, "structure": {"cell": {"a": 4.377, "c": 3.122}, "sites": [["Nb", "2e", 0, 0.5, 0.5], ["V", "1a", 0, 0, 0], ["Fe", "1c", 0.5, 0.5, 0]], "relaxed_in": "r²SCAN", "starting_structure": "a calculated one from the Alexandria database"}, "ground_state": {"method": "r²SCAN", "program": "dft", "energy_above_hull_meV_per_atom": 104, "magnetic_order": "antiferromagnetic"}, "notes_on_the_results": {"notes": ["With the transitions between bands, the lowest plasmon lies at 10.97 eV, where the mean ε₁ rises through zero and ε₂, with the free electrons' part, is 1.5.", "The mean ε₂ of the transitions between bands is already over 1 at 0.3 eV, the lowest energy that is looked at, so no onset is given. A clear window, in which it stays under 1 just above the plasmon, is looked for only where the plasmon lies under 5 eV.", "The absorption of a small sphere of it in water has no strong, clear peak between 0.5 and 5 eV, but rises to 31 μm² per μm³ by 5 eV. The sphere's plasmon needs ε₁ near −3.5 and a small ε₂.", "From 3.41 eV to 3.56 eV, ε₁ is negative for one polarisation and positive for another. But to count as hyperbolic it has to be larger in size than ε₂ in both, and no such range is 0.05 eV wide. Within that stretch it comes nearest at 3.48 eV, where ε is −5.6 + 18i across c and 0.61 + 18i along c."]}, "run_times": {"this_property": ["r²SCAN single point with independent-particle optics (8 atoms, 704 k-points, 176-point k-mesh for the optics, 134 bands, k·p interpolation between the k-points, spin-polarised): 3.9 min on 4 vCPUs (Intel Xeon)."]}}